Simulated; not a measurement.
{"film": "amorphous InGaZnO₄ of low density (5.24 g/cm³)", "defect": "one H in an oxygen vacancy", "method": "Plane-wave PAW DFT in VASP 6.6.1, with the potentials In_d, Ga_d_GW, Zn, O and H, at 450 eV, in a periodic amorphous cell of about 72 metal atoms, made self-consistent at the one k-point (¼, ¼, ¼). Each run begins with a rough one in PBEsol, which in a charged cell gives a BRMIX warning, as it starts from neutral atoms. Every run is a single point at a structure that r²SCAN relaxed in our DFT code, in a cell that a learned potential had quenched. A defect's structure is a minimum from a search about one site. It needn't be the lowest there, nor its charge the stable one. The cell has one defect for about 100 O, and a uniform background cancels any charge. Its O are matched to the perfect film's by the least movement, which also names any vacant site, and a distance from the defect is from the nearest of that site and its H. r²SCAN and LAK are meta-GGAs, and HSE06 is a screened hybrid. A shift is a core electron's binding energy, as XPS sees it, less its element's mean in the perfect cell. An initial-state shift has no hole, and is that of the depth of r²SCAN's 1s level, for the metals too. A shift with the hole comes from the cost in total energy of taking an electron from one atom's O 1s, In 3d, Ga 2p or Zn 2p shell and out of the cell, while the valence electrons relax, without spin, and the atoms and the other core electrons are held. That cost less the 1s level's depth is set against its mean over eight O, or two atoms of that metal, drawn at random from the perfect cell, and the difference is added to the initial-state shift. A defect's cell is aligned with the perfect one on the levels of the half of the atoms that lie furthest from the defect. The atoms described are any hydroxyl's O, the nearest metal to any H on metal and, where electrons are trapped, the nearby metal or pair of metals whose spheres gain most s electrons in r²SCAN. Beside an H, those must also match the metals that hold the electrons in our DFT code. If that leaves no O or no metal, the most changed one is added, which is that within 4 Å whose 1s level the defect moves most, up or down. In, Ga and Zn count as bonded to O within 2.65, 2.35 and 2.5 Å, and to H within 2.45, 2.2 and 2.25, and H to O within 1.3.", "film's_making": "The film is modelled by 8 cubic, periodic and stoichiometric cells of 168 atoms, with no surface and no hydrogen of their own. A learned potential cooled each from a melt, at 10 K/ps from 1,900 to 700 K, in a swollen box that it then released, which left it less dense, with wider voids. r²SCAN relaxed the cells to zero pressure, though a cube keeps a shear stress of about 1 GPa, and aged them: it put a vacancy (neutral, and +2) or a proton at each O, or a hydride beside each metal atom, relaxed, undid that and relaxed again, and kept any form that was over 0.04 eV lower with no O–O or metal–metal bond. A wider search can still find lower ones. A sputtered or ALD film isn't made so, and its structure may differ.", "known_errors": "An initial-state shift can have the wrong sign beside a defect: in our first 450 or so defects, r²SCAN's hole added 0.4 to 1.0 eV at a hydroxyl, and took 0.3 to 1.0 eV from a metal with trapped electrons, 0.2 ± 0.1 from a hydride's metal and 0.1 ± 0.2 from an O beside a vacancy. Beside a charged defect that was alone, with no free carriers, the shifts would be roughly 0.2 eV higher for each positive charge and lower for each negative one, which can be 100% of them, and that isn't added. The few drawn atoms leave the zero of the shifts with a hole unsure by about 0.04 eV, or 8% of a shift of 0.5 eV. In five defects' cells, a cutoff of 600 eV or four k-points moved r²SCAN's shifts by at most 0.01 eV, or 2% of their mean size. Between gases, such shifts were within about 5% of those of PySCF with all electrons, though each metal had only two or three gases. No larger cell was tried, and no second code has repeated a film.", "lab_check": "Against hydroxyls' measured O 1s shifts in eight crystalline hydroxides and oxyhydroxides, r²SCAN's were 14% (0.16 eV) off on average, mostly too small, which passes our bar of 25%. LAK's and HSE06's were 12% off. In amorphous InGaZnO₄, ZnGa₂O₄ and ZnAl₂O₄, seven separations of O 1s from a metal's line, less the same in that metal's own oxide, were 92% (0.23 eV) off in r²SCAN, which misses that bar, though the sources themselves scatter by 0.1 to 0.3 eV. The shifts of metal–metal bonds in GaSe and InSe had the right sign and were 33% too small, but are too few for a test. No shift at a vacancy or a hydride was checked.", "series": "XPS shifts: single H atoms in oxygen vacancies in amorphous InGaZnO₄ of low density (5.24 g/cm³)", "cell": {"name": "cell 7, site 102", "atoms_with_no_defect": "In24 Ga24 Zn24 O96", "side_Å": 13.43, "film's_density_g/cm³": 5.24}, "charge": "−1", "hydrogen_is": "H on metal", "metals_about_the_vacant_site_in_the_perfect_film": "In2GaZn", "atoms_within_4_Å_of_the_defect_or_described_below,_by_their_numbers_in_this_cell,_xyz_in_Å": "the vacant site: -0.29 0.55 -1.29; H 167: 0.00 0.00 0.00; Ga 29: -0.38 1.49 0.41; Zn 49: 0.00 -1.23 -1.46; In 1: -1.64 0.46 -2.78; O 106: 0.89 2.53 -0.51; In 19: 1.74 1.71 -2.31; O 164: 0.03 1.45 2.21; O 138: 1.68 -0.37 -2.86; O 107: -1.43 -2.25 -0.68; O 158: -2.02 2.30 0.25; O 78: -1.64 2.61 -2.97; O 80: 1.56 -2.46 -1.16; O 101: 0.49 -2.98 1.48; O 83: -3.56 -0.20 -2.14; O 99: 1.13 1.84 -4.31; In 8: 2.02 1.62 2.49; Ga 40: -1.24 -3.31 0.81; In 12: -3.42 -1.48 -0.41; O 126: 3.16 -0.05 2.12; O 109: -1.41 -0.07 -4.88; In 13: 0.87 -0.18 -4.89; Ga 26: 2.88 -1.59 -2.12; Zn 64: -0.28 3.27 -4.15", "about_this_form": ["A wider search in r²SCAN has since found a lower form at this site and charge.", "In r²SCAN this form's highest filled level lies over the conduction edge or within 0.3 eV of it, so in a larger cell the band may take its electrons.", "Its H is bonded as at charge +1, and metals nearby trap the two further electrons. Except in Ga-rich films with no In, such forms nearly always lie over their site's form at +1 in HSE06, even with the Fermi level at the conduction edge."], "atoms": [{"line": "O 1s of atom 109", "is": "the most changed O within 4 Å", "neighbours_(and_how_many_O_each_metal_has)": "Zn at 2.08 Å (4 O), In at 2.16 Å (5 O), In at 2.17 Å (3 O), In at 2.28 Å (6 O)", "from_the_defect_Å": 3.81, "in_the_perfect_film": "In at 2.11 Å (4 O), Zn at 2.17 Å (4 O), In at 2.25 Å (5 O), In at 2.29 Å (6 O)", "moved_from_there_Å": 0.19, "initial-state_shift_in_r²SCAN_eV": -0.24, "of_which_the_change_from_the_perfect_film_eV": -0.47, "shift_with_the_hole_eV": {"r²SCAN": -0.85, "LAK": -0.87, "HSE06": -0.91}}, {"line": "Ga 2p of atom 29", "is": "the nearest metal to an H on metal", "neighbours": "O at 1.83, 1.84 and 1.89 Å; H at 1.59 Å; nearest metal Zn at 3.09 Å", "from_the_defect_Å": 1.59, "in_the_perfect_film": "O at 1.82, 1.84, 1.87 and 1.89 Å; nearest metal Zn at 3.11 Å", "moved_from_there_Å": 0.33, "initial-state_shift_in_r²SCAN_eV": -0.01, "of_which_the_change_from_the_perfect_film_eV": -0.09, "shift_with_the_hole_eV": {"r²SCAN": -0.22, "LAK": -0.22, "HSE06": -0.26}}, {"line": "In 3d of atom 1", "is": "a metal with a share of the trapped electrons", "neighbours": "O at 2.13, 2.15 and 2.17 Å; nearest metal Zn at 2.71 Å", "from_the_defect_Å": 2.02, "in_the_perfect_film": "O at 1.97, 2.05, 2.11 and 2.21 Å; nearest metal Ga at 3.30 Å", "moved_from_there_Å": 0.39, "s_electrons_gained_in_r²SCAN": 0.17, "initial-state_shift_in_r²SCAN_eV": -0.11, "of_which_the_change_from_the_perfect_film_eV": -0.45, "shift_with_the_hole_eV": {"r²SCAN": -0.75, "LAK": -0.75, "HSE06": -0.82}}], "other_atoms_within_4_Å": {"columns": "the atom (and its neighbours), its distance from the defect in Å, its initial-state shift in r²SCAN, and the change in that from the perfect film, in eV", "rows": ["Zn 49 (3 O and 1 H, was 4 O) 1.82 0.83 0.19", "O 106 (InGa2) 2.43 0.41 0.17", "In 19 (5 O, was 6 O) 2.55 0.43 0.01", "O 164 (InGaZn) 2.64 -0.21 -0.34", "O 138 (In2GaZn) 2.68 0.37 0.10", "O 107 (InGaZn) 2.75 -0.25 -0.07", "O 158 (InGaZn) 2.90 -0.10 -0.11", "O 78 (InGaZn) 2.98 -0.19 -0.45", "O 80 (Ga2Zn) 3.14 -0.01 -0.19", "O 101 (InGa2) 3.36 0.23 -0.11", "O 83 (In3Zn, was In2Zn) 3.46 -0.40 0.23", "O 99 (In2Zn2) 3.57 -0.16 -0.06", "In 8 (4 O) 3.59 -0.14 -0.16", "Ga 40 (4 O) 3.62 0.17 -0.04", "In 12 (5 O) 3.74 -0.39 0.22", "O 126 (In2Zn) 3.81 -0.15 0.05", "In 13 (6 O) 3.85 0.02 0.08", "Ga 26 (4 O) 3.91 -0.02 -0.01", "Zn 64 (5 O) 3.95 -0.39 -0.06"]}, "initial-state_shifts_in_r²SCAN_of_the_cell's_95_O": {"mean_change_from_the_perfect_film_of_the_12_within_4_Å_eV": -0.1, "greatest_eV": {"here": 0.9, "at_the_same_sites_in_the_perfect_film": 0.86}, "number_over_+0.8_eV": {"here": 2, "at_the_same_sites_in_the_perfect_film": 1}}, "rough_addition_to_the_shifts_beside_the_defect_if_it_were_alone,_with_no_background_or_free_carriers,_as_a_point_charge_in_the_film's_calculated_static_permittivity_eV": -0.25, "mean_seconds_for_one_hole_on_16_vCPUs,_with_the_last_two_starting_from_r²SCAN's_orbitals": {"the start in PBEsol": 232, "r²SCAN": 388, "LAK": 479, "HSE06": 2636}, "run_times": ["r²SCAN ground state, with core levels and field gradients, in VASP, 2 runs (168 atoms): 525 to 938 s each on 16 vCPUs (AMD EPYC).", "single points with a core hole in r²SCAN, then LAK, then HSE06, in VASP, 3 runs (168 atoms): 3,401 to 4,162 s each on 16 vCPUs (AMD EPYC, Intel Xeon).", "LAK ground state, with core levels and field gradients, in VASP (168 atoms): 622 s on 16 vCPUs (AMD EPYC).", "HSE06 ground state, with core levels and field gradients, in VASP (168 atoms): 3,116 s on 16 vCPUs (Intel Xeon)."]}